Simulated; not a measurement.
{"formula": "Sr2MgIr4Ga3", "space_group": "P-4m2", "property": "plasma frequency and Fermi velocity", "method": {"name": "r²SCAN", "program": "The DFT code and BoltzTraP2 26.3.1", "known_error": "In our tests on 28 metals, its plasma frequencies missed the measured ones by 13% in the median and were mostly too high, most of all in the magnets Fe and FeSn, at 1.7 and 2.6 times the measured."}, "notes": ["BoltzTraP2 interpolated the bands from 680 irreducible k-points. The sums over the Fermi surface are at 300 K, without spin–orbit coupling. The plasma frequency is Drude's, unscreened. All electrons are taken to have one mean free path λ, which isn't calculated. Correlations that make electrons heavier are left out."], "structure": {"cell": {"a": 4.289, "c": 10.465}, "sites": [["Sr", "2g", 0, 0.5, 0.2589], ["Mg", "1a", 0, 0, 0], ["Ir", "1c", 0.5, 0.5, 0.5], ["Ir", "1d", 0, 0, 0.5], ["Ir", "2g", 0, 0.5, 0.8635], ["Ga", "1b", 0.5, 0.5, 0], ["Ga", "2g", 0, 0.5, 0.6221]], "relaxed_in": "r²SCAN", "starting_structure": "a calculated one from the Alexandria database"}, "values": {"plasma_frequency_eV": 3.29, "rms_fermi_velocity_1e5_m_per_s": 5.21, "resistivity_times_mean_free_path_1e-16_ohm_m2": 25.8, "lowest_plasma_frequency_eV": 2.66, "highest_plasma_frequency_eV": 3.57, "resistivity_times_mean_free_path_along_best_axis_1e-16_ohm_m2": 21.9, "resistivity_times_mean_free_path_along_worst_axis_1e-16_ohm_m2": 39.8}, "ground_state": {"method": "r²SCAN", "program": "dft", "energy_above_hull_meV_per_atom": 41, "magnetic_order": "none"}, "notes_on_the_results": {"notes": ["The plasma frequency is 3.57 eV in the ab plane and 2.66 along c, with a root mean square of 3.29. On their own k-mesh, these sums have 0.29 states per eV and atom at the Fermi level.", "The resistivity times λ is 21.9 × 10⁻¹⁶ Ω m² in the ab plane and 39.8 along c, with a harmonic mean of 25.8."]}, "run_times": {"this_property": ["r²SCAN single point with band energies (10 atoms, 256 k-points, bands at 50 k-points): 33 s on 4 vCPUs (AMD EPYC).", "r²SCAN single point with band energies, 6 runs (10 atoms, 256 k-points): from 15 s (bands at 115 k-points) to 38 s (bands at 320 k-points) on 16 vCPUs (AMD EPYC), summing to 2.6 min.", "BoltzTraP2, band interpolation and Boltzmann transport, 4 runs (10 atoms, 8 bands): from 3 s (115 irreducible k-points) to 5 s (680 irreducible k-points) on 4 vCPUs (Intel Xeon), summing to 17 s.", "Together these used 45 vCPU-minutes."]}}